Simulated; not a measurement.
{"material": "amorphous Ge₃₆Te₃₉Se₂₅", "family": "selector and phase-change alloys", "design": {"base": "Se", "second": "Te", "second_percent": 39, "third": "Ge", "third_percent": 36, "fourth": null, "fourth_percent": 0}, "nominal_atomic_percent": {"Ge": 36.0, "Se": 25.0, "Te": 39.0}, "method": "One cell of this glass, which learned potentials quenched from the melt and DFT then relaxed. One cell's values scatter about the glass's. The melts were cooled under a load, which was chosen to bring six trial glasses near their measured densities. So fast a quench leaves more disorder than a real glass has, and the composition may really crystallise or unmix. VASP then calculated the cells in r²SCAN+rVV10 at one k-point, without spin. A cell counts as relaxed if no force is over 0.15 eV/Å. A learned potential proposes how the ions follow a strain or a field, and directions in which it slides are pinned. That can leave one cell's modulus a fifth too high. The moduli are Voigt's averages, an upper bound. Neighbours are counted within 0.4 Å of the sum of their covalent radii but not across four-membered rings, and their means are over the atoms. The mean bond length averages each kind of bond's median. The formation energy is from the elements' crystals and molecules, whose runs had their own cutoff and k-meshes, with no correction. The electrons' responses are plain r²SCAN's. The spectrum is of independent electrons on a finer mesh, with the empty bands raised by HSE06's shift. Tauc's line is fitted where α is 100,000 to 400,000 per cm. The index is at 1550 nm, from that spectrum alone. The index leaves out the defects' absorption, below the Tauc gap or under 0.25 eV in r²SCAN. A nearly gapless cell's index can be a fifth from the others'.", "check_against_measurements": {"summary": "Against measurements on chalcogenide films and glasses, this method's mean error, and its root-mean-square error in a change, were: density 3% low and 4% (32 cases, and 1 with no value); Young's modulus 14% low and 20% (32 cases); index 7% high and 11% (18 cases); dielectric constant κ 4% high and 24% (8 cases, and 2 with no value); Tauc gap 22% low and 29% (27 cases). Over amorphous materials of all sorts, they were 1% high and 2% for 50 bond lengths, and 1% high and 13% for 53 coordination numbers. Between like materials the Tauc gap did no better than predicting no change. There were too few cases to judge dielectric constant κ. No formation energy or thermal conductivity was compared.", "properties": {"density": {"bar": "met", "least_change_taken_as_resolved": "10%"}, "Young's modulus": {"bar": "missed, with an error in a change of 20%, against a bar of 13% and 44% for predicting no change", "least_change_taken_as_resolved": "22%"}, "refractive index": {"bar": "missed, with an error in a change of 11%, against a bar of 3.5% and 22% for predicting no change", "least_change_taken_as_resolved": "13%"}, "mean bond length": {"bar": "missed, with an error in a change of 2.7% among films, against a bar of 2% and 22% for predicting no change", "least_change_taken_as_resolved": "4%"}, "mean coordination number": {"bar": "missed, with an error in a change of 13% (15% among films), against a bar of 10% and 69% for predicting no change", "least_change_taken_as_resolved": "17%"}}, "failed": {"Tauc gap, between like materials": "an error in a change of 29%, against a bar of 9% and 24% for predicting no change"}}, "atoms_in_the_cell": {"Ge": 36, "Se": 25, "Te": 39}, "density_g_per_cm3": 5.062, "youngs_modulus_gpa": 24.403, "mean_coordination": 2.68, "mean_bond_length_angstrom": 2.564, "formation_energy_ev_per_atom": -0.037, "static_dielectric_constant": 19.064, "refractive_index": 3.73, "tauc_gap_ev": 0.731, "bulk_modulus_gpa": 18.476, "shear_modulus_gpa": 9.533, "electronic_dielectric_constant": 11.351, "hse06_gap_between_levels_at_gamma_ev": 0.971, "failures": [], "structure_from_the_learned_potential": {"cubic_cell_side_angstrom": 14.609, "positions_angstrom": {"Ge": [[0.594, 0.544, 7.783], [7.832, 13.816, 10.154], [9.435, 13.132, 2.024], [2.972, 13.03, 3.745], [7.833, 12.275, 13.716], [6.576, 9.863, 6.115], [2.037, 3.953, 8.124], [0.188, 10.334, 7.875], [6.339, 1.913, 10.838], [6.203, 13.91, 2.098], [5.971, 11.437, 2.198], [0.24, 3.256, 11.328], [14.142, 13.468, 6.157], [5.423, 6.226, 4.487], [0.04, 0.196, 14.027], [1.025, 7.002, 3.148], [0.917, 11.194, 10.012], [3.426, 12.005, 7.391], [3.788, 6.219, 0.769], [11.358, 0.443, 7.899], [3.662, 4.396, 11.367], [9.161, 8.662, 9.58], [0.507, 3.633, 1.786], [10.911, 6.497, 12.205], [10.287, 10.033, 1.447], [11.774, 6.565, 1.646], [12.976, 13.886, 2.235], [3.317, 3.24, 4.269], [8.085, 6.134, 0.783], [12.771, 8.785, 4.013], [8.398, 2.362, 3.365], [7.921, 2.02, 7.559], [10.767, 3.452, 5.9], [0.417, 6.718, 10.653], [12.468, 9.603, 10.744], [7.342, 6.711, 12.193]], "Se": [[10.26, 10.491, 10.595], [2.243, 10.064, 6.686], [13.245, 0.218, 9.293], [0.606, 9.133, 4.053], [7.216, 11.877, 11.42], [0.556, 1.148, 1.542], [12.76, 8.159, 12.559], [5.774, 0.105, 9.34], [8.502, 1.028, 11.524], [10.436, 6.739, 9.702], [5.181, 7.997, 6.267], [8.245, 3.643, 5.456], [1.762, 14.497, 12.44], [13.008, 11.462, 6.862], [8.995, 7.857, 13.487], [13.771, 12.748, 0.17], [12.58, 8.835, 1.393], [10.332, 2.634, 8.304], [1.47, 4.796, 12.651], [7.097, 14.435, 14.557], [2.008, 2.357, 9.976], [6.498, 10.539, 0.061], [9.628, 6.7, 2.625], [13.613, 11.644, 11.29], [3.828, 13.755, 5.829]], "Te": [[8.338, 6.683, 6.287], [2.275, 13.329, 9.36], [10.769, 0.547, 0.844], [9.545, 3.916, 14.572], [7.849, 14.515, 4.112], [1.459, 7.382, 0.624], [2.5, 6.348, 8.892], [12.371, 4.839, 14.42], [3.613, 10.657, 2.87], [9.358, 13.331, 8.053], [6.769, 3.976, 9.256], [4.733, 6.707, 12.927], [0.423, 12.58, 3.848], [7.753, 10.561, 3.873], [3.864, 0.402, 2.292], [13.103, 1.766, 12.63], [8.45, 4.335, 11.873], [14.315, 3.677, 6.895], [9.11, 9.316, 6.96], [10.445, 12.038, 14.011], [6.68, 8.201, 10.171], [3.25, 3.714, 1.201], [11.372, 11.754, 3.304], [13.387, 8.271, 8.611], [5.432, 7.65, 2.202], [13.254, 5.954, 3.774], [10.939, 2.575, 2.791], [13.256, 4.664, 9.868], [12.035, 0.254, 5.396], [6.876, 3.193, 1.5], [3.606, 12.984, 13.375], [0.727, 2.454, 4.448], [4.861, 2.386, 12.878], [2.721, 5.857, 4.843], [11.051, 6.088, 6.305], [2.614, 9.513, 11.045], [2.419, 10.552, 13.596], [4.033, 2.887, 6.937], [5.849, 11.336, 8.14]]}}, "structure_relaxed_by_dft": {"cubic_cell_side_angstrom": 14.64, "positions_angstrom": {"Ge": [[0.662, 0.611, 7.807], [7.829, 13.819, 10.176], [9.463, 13.098, 2.09], [3.031, 13.099, 3.81], [7.844, 12.338, 13.745], [6.651, 9.858, 6.127], [2.099, 3.994, 8.031], [0.185, 10.329, 7.888], [6.309, 1.903, 10.857], [6.263, 13.902, 2.161], [6.003, 11.43, 2.205], [0.292, 3.285, 11.23], [14.18, 13.563, 6.208], [5.472, 6.22, 4.402], [0.002, 0.272, 14.006], [0.889, 7.039, 3.035], [0.926, 11.184, 10.026], [3.475, 11.931, 7.436], [3.756, 6.3, 0.67], [11.432, 0.432, 8.002], [3.701, 4.419, 11.301], [9.169, 8.724, 9.604], [0.424, 3.651, 1.833], [10.943, 6.604, 12.284], [10.23, 10.192, 1.459], [11.556, 6.486, 1.743], [13.097, 14.013, 2.289], [3.428, 3.388, 4.146], [7.91, 5.758, 0.827], [12.645, 8.709, 4.133], [8.384, 2.382, 3.482], [7.98, 1.935, 7.758], [10.745, 3.339, 6.002], [0.398, 6.74, 10.591], [12.466, 9.653, 10.78], [7.415, 6.722, 12.238]], "Se": [[10.251, 10.552, 10.638], [2.253, 10.024, 6.698], [13.377, 0.282, 9.346], [0.427, 9.122, 4.057], [7.11, 11.951, 11.497], [0.619, 1.193, 1.462], [12.758, 8.314, 12.669], [5.785, 0.093, 9.329], [8.481, 1.011, 11.544], [10.48, 6.839, 9.773], [5.365, 7.906, 6.285], [8.21, 3.541, 5.652], [1.645, 14.571, 12.346], [13.069, 11.519, 6.859], [9.035, 7.879, 13.527], [13.832, 12.861, 0.202], [12.367, 8.755, 1.494], [10.395, 2.585, 8.471], [1.485, 4.871, 12.532], [7.088, 14.471, 14.636], [2.096, 2.388, 9.892], [6.611, 10.534, 0.085], [9.418, 6.363, 2.714], [13.667, 11.678, 11.307], [4.042, 13.646, 5.882]], "Te": [[8.366, 6.631, 6.369], [2.316, 13.289, 9.356], [10.758, 0.508, 0.949], [9.728, 3.801, 14.377], [7.955, 14.491, 4.146], [1.476, 7.578, 0.537], [2.412, 6.433, 8.742], [12.334, 4.842, 14.51], [3.618, 10.725, 2.879], [9.434, 13.322, 8.139], [6.765, 3.951, 9.276], [4.733, 6.756, 12.87], [0.511, 12.622, 3.94], [7.784, 10.389, 3.812], [4.024, 0.497, 2.49], [13.144, 1.931, 12.608], [8.578, 4.351, 11.838], [14.39, 3.589, 6.854], [9.187, 9.244, 6.931], [10.452, 12.118, 14.013], [6.7, 8.181, 10.178], [3.129, 3.804, 1.03], [11.497, 11.804, 3.295], [13.295, 8.325, 8.597], [5.56, 7.611, 2.075], [13.159, 5.912, 3.831], [10.935, 2.593, 2.861], [13.378, 4.663, 9.683], [12.007, 0.287, 5.456], [6.621, 3.333, 1.929], [3.577, 13.215, 13.345], [0.889, 2.438, 4.398], [4.838, 2.443, 12.883], [2.696, 6.028, 4.686], [11.086, 6.006, 6.314], [2.675, 9.577, 11.122], [2.477, 10.741, 13.629], [4.095, 3.001, 6.781], [5.896, 11.215, 8.228]]}}, "run_times": ["melt and quench on a learned NEP in LAMMPS, and an anneal on PET-MAD-S 1.6, 6 runs (100 atoms): 962 to 1,102 s each on 4 vCPUs (AMD EPYC).", "r²SCAN+rVV10 relaxation in VASP, 6 runs (100 atoms): 597 to 1,720 s each on 16 vCPUs (AMD EPYC, Intel Xeon).", "r²SCAN response to a field in VASP, with no result: 65 s on 16 vCPUs (Intel Xeon).", "r²SCAN+rVV10 elastic constants in VASP, 6 runs (100 atoms): 626 to 1,224 s each on 16 vCPUs (AMD EPYC, Intel Xeon).", "HSE06 levels in VASP, 4 runs (100 atoms): 171 to 296 s each on 16 vCPUs (AMD EPYC, Intel Xeon).", "r²SCAN optical spectrum in VASP, 4 runs (100 atoms): 420 to 945 s each on 16 vCPUs (AMD EPYC, Intel Xeon).", "r²SCAN response to a field in VASP, 3 runs (100 atoms): 1,526 to 3,342 s each on 16 vCPUs (AMD EPYC, Intel Xeon).", "r²SCAN+rVV10 force constants in VASP, 3 runs (100 atoms): 452 to 757 s each on 16 vCPUs (AMD EPYC)."]}